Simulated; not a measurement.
{"formula": "ScMgAl", "space_group": "P6_3/mmc", "property": "plasma frequency and Fermi velocity", "method": {"name": "r²SCAN", "program": "The DFT code and BoltzTraP2 26.3.1", "known_error": "In our tests on 28 metals, its plasma frequencies missed the measured ones by 13% in the median and were mostly too high, most of all in the magnets Fe and FeSn, at 1.7 and 2.6 times the measured."}, "notes": ["BoltzTraP2 interpolated the bands from 144 irreducible k-points. The sums over the Fermi surface are at 300 K, without spin–orbit coupling. The plasma frequency is Drude's, unscreened. All electrons are taken to have one mean free path λ, which isn't calculated. Correlations that make electrons heavier are left out."], "values": {"plasma_frequency_eV": 3.09, "rms_fermi_velocity_1e5_m_per_s": 5.11, "resistivity_times_mean_free_path_1e-16_ohm_m2": 29.3, "lowest_plasma_frequency_eV": 2.9, "highest_plasma_frequency_eV": 3.43, "resistivity_times_mean_free_path_along_best_axis_1e-16_ohm_m2": 25.6, "resistivity_times_mean_free_path_along_worst_axis_1e-16_ohm_m2": 31.6}, "structure": {"cell": {"a": 4.853, "c": 5.902}, "sites": [["Sc", "2c", "1/3", "2/3", 0.25], ["Mg", "2a", 0, 0, 0], ["Al", "2d", "1/3", "2/3", 0.75]], "relaxed_in": "r²SCAN", "starting_structure": "a calculated one from the Alexandria database"}, "ground_state": {"method": "r²SCAN", "program": "dft", "energy_above_hull_meV_per_atom": 34, "magnetic_order": "none"}, "notes_on_the_results": {"notes": ["The plasma frequency is 2.90 eV in the ab plane and 3.43 along c, with a root mean square of 3.09. On their own k-mesh, these sums have 0.28 states per eV and atom at the Fermi level.", "The resistivity times λ is 31.6 × 10⁻¹⁶ Ω m² in the ab plane and 25.6 along c, with a harmonic mean of 29.3."]}, "run_times": {"this_property": ["r²SCAN single point with band energies, 2 runs (6 atoms, 448 k-points): 10 s (bands at 70 k-points) and 11 s (bands at 144 k-points) on 4 vCPUs (Intel Xeon).", "r²SCAN single point with band energies (6 atoms, 448 k-points, bands at 320 k-points): 6 s on 16 vCPUs (Intel Xeon).", "BoltzTraP2, band interpolation and Boltzmann transport, 2 runs (6 atoms, 4 bands): 5 s (144 irreducible k-points) and 6 s (70 irreducible k-points) on 4 vCPUs (AMD EPYC).", "Together these used 3.7 vCPU-minutes."]}}